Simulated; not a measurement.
{"formula": "CrVO4", "space_group": "C2/m", "property": "refractive index and optical absorption", "method": {"name": "r²SCAN+U by independent particles, moved to HSE06's gap, without excitons, local fields, phonons or spin–orbit coupling", "program": "dft", "known_error": "We have no test on magnets, and in our tests on 54 other crystals with direct gaps over 1.2 eV, it missed the refractive index measured below the gap by 3% on average."}, "notes": ["In a magnet one shift for all transitions is crude, and those within an ion's own shell, which colour many such crystals, are missing.", "The onsets share the error of HSE06's gap. In our tests on 44 magnetic insulators of 3d metals, HSE06 missed the measured gap, mostly an edge of absorption, by 0.7 eV on average, and was usually too wide.", "The remaining notes are on the crystal's structure and ground state.", "A real form can lie above another if it is made at high pressure or temperature. DFT can also misrank two forms, as r²SCAN puts rutile above anatase, and hcp Co above bcc.", "In our tests on oxides, the gap in r²SCAN with a U missed measured ones by 0.5 eV on average, and was about as often too wide as too narrow.", "r²SCAN+U can choose the wrong magnetic order, or give one to a crystal that really has none."], "values": {"refractive_index_at_long_wavelengths": 2.24, "electronic_permittivity": 5.02, "refractive_index_at_589_nm": 2.34, "refractive_index_at_589_nm_by_polarisation": {"at 30° from c": 2.25, "along b": 2.37, "at 47° from a": 2.39}, "birefringence_at_long_wavelengths": 0.122, "birefringence_at_589_nm": 0.137, "abbe_number": 17, "onset_of_direct_absorption_at_1_per_μm_eV": 3.74, "onset_above_band_gap_eV": 0.04, "onset_of_direct_absorption_at_10_per_μm_eV": 4.09, "direct_absorption_at_589_nm_per_μm": 0, "efficiency_of_an_ideal_solar_cell_0.5_μm_thick_by_direct_absorption_percent": 0.4}, "structure": {"cell": {"a": 9.802, "b": 8.846, "c": 6.821, "beta": 107.36}, "sites": [["Cr", "4g", 0, 0.1796, 0], ["Cr", "4i", 0.2024, 0, 0.3575], ["V", "4h", 0, 0.2514, 0.5], ["V", "4i", 0.2743, 0, 0.8986], ["O", "4i", 0.1395, 0, 0.0408], ["O", "4i", 0.2069, 0, 0.6401], ["O", "8j", 0.0456, 0.153, 0.2996], ["O", "8j", 0.1347, 0.3402, 0.0274], ["O", "8j", 0.1447, 0.3535, 0.6107]], "relaxed_in": "r²SCAN+U (U = 1 eV on Cr and 1 eV on V)", "starting_structure": "a measured one from the Crystallography Open Database"}, "ground_state": {"method": "r²SCAN+U", "program": "dft", "energy_above_hull_meV_per_atom": 12, "magnetic_order": "antiferromagnetic"}, "notes_on_the_results": {"notes": ["Every transition is moved up by 1.30 eV, which makes the least direct gap 3.73 eV, as in HSE06. The band gap in HSE06 is 3.71 eV, and without phonons nothing is absorbed between the two.", "The transition across r²SCAN+U's least direct gap is weak: its Kane energy 2|p|²/m is 0.03 eV, as a mean over polarisations. The first transition at that point whose mean Kane energy is 1 eV or more lies 1.75 eV higher.", "Some polarisation reaches 1 per μm at 3.73 eV, and at 3.83 eV all of them do, a spread of 0.10 eV. The first polarisation lies along b and the last along c, 90° apart.", "Up to 11 eV, the mean ε₂, smoothed, has peaks of 4.8 at 4.8 eV and 6.7 at 5.7 eV.", "The remaining notes are on the crystal's structure and ground state.", "The crystal lies 12 meV per atom above another structure of this formula, a measured one (COD 1537316) in space group Cmcm."]}, "run_times": {"this_property": ["HSE06 single point with band energies (48 atoms, 16 k-points, bands at 1 k-point, spin-polarised): 70 s on 32 vCPUs (AMD EPYC).", "r²SCAN+U single point with independent-particle optics, 2 runs (48 atoms, 72 k-points, spin-polarised): 1.7 min (1 k-point for the optics, 145 empty bands) and 74 min (208 empty bands) on 16 vCPUs (AMD EPYC).", "Together these used 21 vCPU-hours."]}}